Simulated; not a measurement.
{"material": "amorphous SiO₂/largely crystalline HfO₂ with an oxide layer of 75% Ho and 25% Nb", "family": "dipole layers between amorphous silica and largely crystalline hafnia", "design": {"dopant": "Nb", "codopant": "Ho", "share": 75}, "added_cations_1e14_per_cm2": {"Ho": 5.44, "Nb": 1.81}, "method": "Learned potentials made this structure. NEP89 quenched the two films, and PET-MAD relaxed them, and then, with every mass set to 25 u, melted the middle of the stack at 5000 K, held it at 3200 K for 4.5 ps, cooled it to 1400 K in 9 ps and then to 100 K, and relaxed it. r²SCAN in our DFT code at 500 eV (PAW, Γ point, dipole correction) then relaxed it for up to 12 steps, towards 0.12 eV/Å. Atoms tagged 0 stayed where the potentials put them, and those tagged 2 moved as one body. The undoped stacks' and crystalline oxides' values were calculated beforehand in our DFT code, with the same PAW files. A threshold shift is the vacuum step of a blank, which is the same stack with a layer of HfO₂, less this stack's. The learned potential is poor for open 4f shells, so it melted Y in place of Ho, and only the DFT relaxation tells the two apart. There Ho is trivalent, with its 4f electrons held in the core, so their levels are left out of the gap.", "check_against_measurements": "This method missed its check: for six elements, differences between mean shifts were 0.32 V off, where 0.25 was allowed and predicting no change gives 0.44. That supports a large change's direction, and not its size. The other quantities are unchecked. No measured shift was compared for Ho. No measured shift was compared for Nb.", "limits": "There is no silicon channel, gate metal or fixed charge, and the layer was put at the interface by hand. The potentials have no explicit long-range electrostatics. PET-MAD's energies favour large dipoles more than r²SCAN's do, so it probably exaggerates differences between layers. The slab's free faces can set its gap. The melt's height is fixed by an assumed volume for each oxide, which the added thickness mostly repeats.", "note": "This is one small glass. Its step scatters from glass to glass by 0.6 to 1.2 V, depending on the layer, so only the mean of many is a prediction. A state's shares are as our DFT code divides it among the atoms, and another division would give other shares.", "caution": "Some of these results are doubtful; see the notes after them.", "zero_of_the_shifts": "The blank only adds HfO₂ to HfO₂, which should shift nothing, yet its vacuum step lies 0.26 ± 0.05 V from that of the stack with no layer, for an unknown cause. So the zero of these shifts is unsure by about that much, and those from the blank were mostly more negative than the measured ones.", "threshold_shift_of_all_cells_V": {"mean": -0.393, "standard_error": 0.077, "cells": 127, "mean_from_the_stack_with_no_layer": -0.137}, "r2SCAN": {"vacuum_step_hafnia_less_silica_eV": -1.774, "slab_gap_eV": 3.758, "highest_filled_state_shares": {"O": 0.93, "Si": 0.01, "Hf": 0.02, "Ho": 0.03, "Nb": 0.0}, "lowest_empty_state_shares": {"O": 0.32, "Si": 0.0, "Hf": 0.06, "Ho": 0.01, "Nb": 0.61}, "threshold_shift_V": -0.017, "largest_force_left_eV_per_angstrom": 0.086, "dopants": {"Ho": {"effective_coordination_number": 5.26, "oxygen_bond_angstrom": 2.254, "share_of_its_oxygens_on_Si": 0.5, "share_of_its_oxygens_on_Hf": 0.54}, "Nb": {"effective_coordination_number": 5.32, "oxygen_bond_angstrom": 1.961, "share_of_its_oxygens_on_Si": 0.25, "share_of_its_oxygens_on_Hf": 0.67}}, "Si_O_Si_bridges": 40, "oxygens_on_one_Si": 16, "O_O_bonds": 0}, "structure_from_the_learned_potentials": {"cell_angstrom": [10.5, 10.5, 29.0], "elements": "O O Si O Si O Si O O O O Si O Si O O Si O O O O O O Si O O O O Si O O O Si Si Si O O Si O O Si O Si O O Si Si O O Si O Si Si O Si Si O O O O O O O O O O O Si O O Si Si Hf O O Hf O Hf Hf O O O O O O Hf O Hf O O O O O Hf Hf O Hf Hf O O Hf Hf O O Hf Hf Hf O O Hf O Hf O O O O O O Hf Hf O O O Hf O Hf O O O O O O O O O O O O Hf O O O Hf Hf Ho O O O O O Ho O O O Ho Ho Nb O O Nb O Ho O Ho O O", "tags": "1110001100010010101011111100111101111010010011000101000010111001101101012222221122122222112122221221112112112121112222121212112111211111211211211111111111111111111111", "positions_angstrom": [[6.544, 2.694, 10.0], [2.926, 5.672, 9.779], [0.192, 5.093, 11.901], [10.055, 2.446, 8.823], [4.059, 4.326, 5.873], [10.076, 6.903, 7.665], [2.208, 6.801, 10.735], [10.442, 1.582, 11.588], [9.13, 8.247, 5.786], [6.52, 6.773, 7.628], [8.006, 0.011, 5.718], [5.134, 9.806, 10.629], [5.602, 4.932, 5.807], [1.937, 6.441, 5.565], [1.23, 7.494, 9.616], [5.473, 0.71, 6.455], [7.487, 6.402, 13.655], [7.048, 4.171, 7.86], [4.908, 9.235, 12.134], [9.766, 10.467, 7.571], [8.89, 0.355, 10.039], [5.595, 8.517, 9.736], [1.732, 1.566, 9.919], [3.203, 1.544, 9.317], [7.7, 4.984, 10.319], [9.698, 6.231, 11.25], [3.003, 5.303, 5.027], [2.064, 6.485, 7.19], [9.107, 0.693, 11.627], [8.896, 7.003, 14.128], [3.713, 3.061, 9.563], [2.943, 7.991, 11.516], [3.913, 1.186, 6.299], [8.201, 6.432, 10.795], [6.648, 4.185, 9.416], [6.332, 0.366, 11.096], [1.566, 5.944, 11.949], [9.46, 9.825, 6.081], [7.114, 4.862, 13.988], [7.665, 1.368, 7.913], [1.809, 9.397, 5.822], [8.014, 7.566, 9.653], [6.841, 5.403, 6.804], [6.835, 9.361, 7.831], [8.886, 9.966, 12.659], [0.427, 2.435, 10.275], [6.793, 7.977, 8.687], [0.389, 10.054, 5.297], [3.007, 0.001, 5.59], [6.494, 1.99, 11.45], [3.948, 2.685, 5.581], [3.79, 4.584, 8.984], [1.074, 7.456, 8.025], [0.328, 6.162, 5.26], [9.141, 1.09, 8.587], [9.542, 6.713, 6.138], [9.329, 2.927, 15.571], [3.537, 4.511, 7.354], [5.726, 2.795, 12.574], [5.176, 2.57, 15.143], [0.502, 3.958, 10.741], [3.166, 1.264, 7.745], [1.465, 8.93, 7.385], [2.595, 9.143, 18.048], [4.022, 0.306, 10.003], [2.218, 7.992, 5.06], [0.751, 7.345, 15.471], [4.91, 0.953, 14.883], [8.254, 5.712, 6.025], [5.279, 5.027, 9.433], [6.946, 0.243, 6.961], [9.632, 1.607, 16.508], [9.834, 8.804, 23.536], [2.831, 2.306, 21.967], [8.079, 4.71, 23.962], [8.083, 0.896, 22.447], [9.829, 2.309, 21.964], [4.582, 0.896, 22.45], [4.403, 10.223, 18.145], [2.665, 4.018, 18.436], [2.831, 7.554, 21.95], [1.082, 9.948, 23.968], [0.012, 1.656, 17.95], [8.086, 9.953, 23.968], [9.833, 5.027, 22.148], [6.333, 8.805, 23.54], [6.331, 10.281, 22.158], [1.084, 6.142, 22.43], [0.948, 3.752, 20.163], [8.067, 6.48, 20.338], [4.579, 9.952, 23.973], [9.768, 9.539, 18.365], [9.838, 7.555, 21.948], [2.833, 3.56, 23.548], [6.332, 3.563, 23.544], [8.08, 2.267, 23.919], [9.792, 2.545, 19.815], [9.831, 3.561, 23.546], [9.834, 10.281, 22.152], [2.801, 5.183, 14.641], [1.094, 10.408, 18.658], [2.512, 6.58, 15.952], [4.584, 2.265, 23.924], [9.829, 4.09, 18.317], [6.139, 7.821, 19.874], [1.082, 0.895, 22.446], [8.125, 5.208, 18.672], [1.272, 6.33, 20.27], [1.082, 7.506, 23.906], [7.755, 10.003, 17.924], [1.083, 4.704, 23.964], [9.673, 8.004, 19.852], [4.86, 5.938, 16.289], [4.622, 3.1, 20.015], [6.332, 5.028, 22.142], [8.085, 7.512, 23.901], [6.328, 2.307, 21.963], [2.834, 5.025, 22.15], [2.76, 7.774, 19.749], [8.083, 6.145, 22.428], [5.956, 8.773, 17.829], [4.584, 4.709, 23.964], [7.959, 8.819, 16.262], [2.832, 8.803, 23.538], [2.72, 6.539, 18.115], [6.56, 2.477, 19.753], [1.078, 2.262, 23.921], [4.506, 6.4, 20.267], [6.045, 0.743, 18.811], [4.637, 0.229, 16.287], [6.334, 7.558, 21.95], [1.053, 8.933, 20.093], [10.281, 0.369, 15.711], [0.985, 1.159, 20.308], [6.424, 0.525, 14.323], [6.407, 6.446, 18.435], [4.586, 7.511, 23.901], [3.388, 8.026, 14.62], [2.668, 2.638, 19.874], [2.832, 10.279, 22.154], [8.236, 1.211, 20.237], [2.96, 1.087, 18.671], [4.583, 6.144, 22.429], [6.632, 7.218, 16.484], [9.937, 5.29, 15.336], [8.048, 5.823, 16.6], [4.454, 9.013, 19.951], [7.284, 6.911, 12.084], [10.154, 4.553, 13.284], [6.545, 3.847, 18.264], [7.435, 2.599, 14.304], [8.012, 1.862, 12.141], [1.107, 5.154, 16.744], [9.916, 6.568, 18.529], [10.081, 8.964, 14.708], [6.817, 9.271, 13.162], [0.993, 5.143, 18.65], [8.117, 1.246, 17.036], [6.345, 7.358, 14.375], [3.05, 9.109, 13.206], [8.168, 3.749, 20.174], [4.635, 5.007, 18.449], [7.82, 8.944, 19.756], [4.748, 4.596, 14.463], [1.296, 9.438, 13.345], [3.777, 0.364, 13.867]]}, "structure_after_r2SCAN": {"cell_angstrom": [10.5, 10.5, 29.0], "elements": "O O Si O Si O Si O O O O Si O Si O O Si O O O O O O Si O O O O Si O O O Si Si Si O O Si O O Si O Si O O Si Si O O Si O Si Si O Si Si O O O O O O O O O O O Si O O Si Si Hf O O Hf O Hf Hf O O O O O O Hf O Hf O O O O O Hf Hf O Hf Hf O O Hf Hf O O Hf Hf Hf O O Hf O Hf O O O O O O Hf Hf O O O Hf O Hf O O O O O O O O O O O O Hf O O O Hf Hf Ho O O O O O Ho O O O Ho Ho Nb O O Nb O Ho O Ho O O", "tags": "1110001100010010101011111100111101111010010011000101000010111001101101012222221122122222112122221221112112112121112222121212112111211111211211211111111111111111111111", "positions_angstrom": [[6.637, 2.694, 9.991], [2.946, 5.606, 9.731], [0.262, 5.127, 11.763], [10.055, 2.446, 8.823], [4.059, 4.326, 5.873], [10.076, 6.903, 7.665], [2.292, 6.779, 10.645], [10.366, 1.64, 11.578], [9.13, 8.247, 5.786], [6.52, 6.773, 7.628], [8.006, 0.011, 5.718], [5.162, 9.745, 10.648], [5.602, 4.932, 5.807], [1.937, 6.441, 5.565], [1.281, 7.512, 9.602], [5.473, 0.71, 6.455], [7.389, 6.184, 13.36], [7.048, 4.171, 7.86], [5.054, 9.184, 12.183], [9.766, 10.467, 7.571], [8.875, 0.354, 10.033], [5.612, 8.463, 9.741], [1.728, 1.535, 9.933], [3.205, 1.472, 9.334], [7.883, 4.941, 10.156], [9.79, 6.286, 11.115], [3.003, 5.303, 5.027], [2.064, 6.485, 7.19], [9.054, 0.704, 11.614], [8.698, 6.968, 13.899], [3.762, 2.988, 9.561], [3.171, 7.924, 11.342], [3.913, 1.186, 6.299], [8.295, 6.413, 10.627], [6.704, 4.17, 9.409], [6.307, 0.374, 10.945], [1.612, 6.008, 11.884], [9.46, 9.825, 6.081], [7.155, 4.62, 13.699], [7.665, 1.368, 7.913], [1.809, 9.397, 5.822], [8.093, 7.592, 9.548], [6.841, 5.403, 6.804], [6.835, 9.361, 7.831], [8.854, 9.939, 12.625], [0.435, 2.434, 10.259], [6.793, 7.977, 8.687], [0.389, 10.054, 5.297], [3.007, 0.001, 5.59], [6.441, 1.942, 11.393], [3.948, 2.685, 5.581], [3.837, 4.514, 8.979], [1.074, 7.456, 8.025], [0.328, 6.162, 5.26], [9.141, 1.09, 8.587], [9.542, 6.713, 6.138], [9.384, 2.675, 15.19], [3.537, 4.511, 7.354], [5.538, 2.743, 12.422], [4.993, 2.472, 14.985], [0.605, 3.974, 10.647], [3.166, 1.264, 7.745], [1.465, 8.93, 7.385], [2.406, 8.85, 17.585], [3.965, 0.195, 10.037], [2.218, 7.992, 5.06], [0.671, 7.065, 15.034], [4.74, 0.895, 14.575], [8.254, 5.712, 6.025], [5.312, 4.976, 9.494], [6.946, 0.243, 6.961], [9.624, 1.336, 16.086], [9.646, 8.517, 23.071], [2.642, 2.02, 21.502], [7.891, 4.424, 23.498], [7.894, 0.61, 21.983], [9.64, 2.022, 21.5], [4.393, 0.61, 21.986], [4.178, 9.946, 17.702], [2.492, 3.726, 18.008], [2.642, 7.268, 21.486], [0.894, 9.662, 23.503], [-0.165, 1.432, 17.585], [7.897, 9.666, 23.504], [9.644, 4.741, 21.683], [6.144, 8.519, 23.075], [6.142, 9.995, 21.694], [0.895, 5.856, 21.966], [0.776, 3.48, 19.728], [7.918, 6.219, 19.88], [4.39, 9.666, 23.509], [9.518, 9.27, 17.853], [9.649, 7.268, 21.483], [2.644, 3.273, 23.084], [6.143, 3.277, 23.079], [7.891, 1.98, 23.455], [9.61, 2.297, 19.391], [9.642, 3.274, 23.082], [9.645, 9.995, 21.687], [2.783, 4.968, 14.168], [0.873, 10.114, 18.144], [2.447, 6.286, 15.512], [4.395, 1.978, 23.459], [9.656, 3.857, 17.883], [5.915, 7.564, 19.433], [0.894, 0.609, 21.982], [7.941, 4.95, 18.243], [1.081, 6.058, 19.809], [0.894, 7.22, 23.442], [7.505, 9.786, 17.428], [0.894, 4.418, 23.499], [9.46, 7.738, 19.361], [4.678, 5.647, 15.925], [4.438, 2.774, 19.539], [6.144, 4.742, 21.678], [7.896, 7.226, 23.437], [6.139, 2.021, 21.499], [2.645, 4.738, 21.685], [2.564, 7.502, 19.298], [7.894, 5.859, 21.964], [5.704, 8.476, 17.413], [4.395, 4.422, 23.5], [7.48, 8.736, 15.648], [2.643, 8.517, 23.074], [2.591, 6.248, 17.699], [6.378, 2.2, 19.286], [0.889, 1.975, 23.456], [4.306, 6.118, 19.82], [5.9, 0.478, 18.283], [4.458, 0.012, 15.886], [6.146, 7.271, 21.485], [0.831, 8.656, 19.587], [10.416, 0.058, 15.482], [0.797, 0.863, 19.849], [6.259, 0.495, 14.061], [6.19, 6.145, 18.049], [4.397, 7.225, 23.437], [3.333, 7.952, 14.46], [2.467, 2.329, 19.411], [2.644, 9.993, 21.69], [8.053, 0.932, 19.747], [2.742, 0.798, 18.192], [4.394, 5.857, 21.964], [6.328, 6.916, 16.105], [9.785, 5.208, 15.066], [7.836, 5.618, 16.222], [4.244, 8.77, 19.535], [7.247, 6.76, 11.834], [10.153, 4.562, 13.096], [6.386, 3.56, 17.796], [7.356, 2.422, 14.33], [7.921, 1.819, 12.173], [1.016, 4.876, 16.311], [9.756, 6.335, 18.019], [10.188, 8.775, 14.249], [6.905, 9.079, 13.399], [0.844, 4.865, 18.207], [8.034, 0.964, 16.395], [6.101, 6.965, 14.032], [3.094, 9.028, 13.011], [7.968, 3.481, 19.735], [4.453, 4.701, 18.018], [7.596, 8.664, 19.238], [4.706, 4.329, 13.928], [1.303, 9.25, 12.937], [3.595, 0.38, 13.537]]}, "notes_on_the_results": {"known_limit": "Where our DFT code holds a lanthanide's 4f shell in the core, it uses pslibrary's PAW files with an added f projector. That projector was set by agreement with VASP, so a repeat in VASP isn't wholly independent. "}, "run_times": ["melt and quench of 2 cells with the learned potential PET-MAD, 64 runs (166 atoms): 2,017 to 4,886 s each on 4 vCPUs (AMD EPYC, Intel Xeon).", "r²SCAN relaxation in our DFT code, 128 runs (166 atoms): 128 to 1,450 s each on 16 vCPUs (AMD EPYC, Intel Xeon).", "HSE06 single point in our DFT code, 4 runs (166 atoms): 413 to 630 s each on 16 vCPUs (AMD EPYC)."]}